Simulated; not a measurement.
{"formula": "La2PtO4", "space_group": "Cmce", "property": "lattice thermal conductivity", "of": {"temperature_K": 600}, "method": {"name": "the phonons' Boltzmann equation with three-phonon, four-phonon and isotope scattering, and wave-like tunnelling between branches, on forces from r²SCAN", "program": "The DFT code, phono3py 4.13 and FourPhonon 1.3, with our own scripts for the force constants", "known_error": "In our test of r²SCAN near 300 K on 7 crystals with such strongly damped phonons, it was typically a factor of 1.4 from the measured value, and mostly too low."}, "notes": ["The crystal is taken as perfectly ordered, and any mixing of its elements on one kind of site, as in a solid solution, would usually lower the conductivity, and greatly if their masses differ widely.", "The conductivity is a mean over directions, for the perfect lattice as it is at 0 K, whether or not that survives to this temperature.", "The force constants were fitted to the forces in 100 randomly displaced supercells, with Born charges found by perturbation theory with r²SCAN.", "The strongest bonds set the cubic forces' share, which says little of a loosely held atom.", "The carriers' medians are weighted by the heat that each mode carries, and that of the free path needn't be the product of the other two. These medians follow whichever modes still carry the heat, so more scattering can raise them.", "The carriers' speed along a direction is only its part that way, and the figures that name no direction are of the mean.", "Branches are counted from the lowest at each wavevector.", "The phonons' mesh has 486 wavevectors, and a listed mode's share of the heat is that of all its equivalent wavevectors together. The modes nearest Γ also stand for the longer waves that the mesh misses, so their shares, and those of the lowest frequencies, depend on the mesh. The four-phonon rates are sampled at random, so the lifetime and share of a mode that is scattered mostly that way can be far off.", "Tunnelling between branches is in the conductivity, and is left out of the shares of the heat and of the medians.", "Wavevectors q are in the reciprocal axes of the conventional cell.", "The values leave out spin–orbit coupling.", "The remaining notes are on the crystal's structure and ground state.", "With spin–orbit coupling a gap in r²SCAN is usually too narrow, so it needn't be nearer the real one than the gap without."], "caution": "Some of these results are doubtful; see the notes after them.", "values": {"conductivity_W_per_m_K": 3.6, "conductivity_by_axis_W_per_m_K": {"a": 1.5, "b": 4.4, "c": 4.9}, "isotopically_pure_conductivity_W_per_m_K": 3.6, "conductivity_in_100_nm_grains_W_per_m_K": 3.1, "conductivity_by_axis_within_one_100_nm_grain_W_per_m_K": {"a": 1.3, "b": 3.8, "c": 4.1}, "frequency_below_which_heat_is_carried_in_100_nm_grains_cm-1": {"50%": 80, "90%": 360}, "percent_of_heat_by_the_lowest_three_branches_in_100_nm_grains": 50, "lattice_thermal_diffusivity_mm2_per_s": 1.4, "isochoric_heat_capacity_MJ_per_m3_K": 2.59, "heat_carriers": {"median_free_path_nm": 8.1, "median_speed_km_per_s": 2.6, "median_lifetime_ps": 3.3, "percent_of_heat_capacity_that_carries_half_the_heat": 2.6}, "heat_carriers_along_the_best_direction": {"median_speed_km_per_s": 2.1, "median_lifetime_ps": 3.3, "percent_of_heat_capacity_that_carries_half_the_heat": 1.7}, "heat_carriers_along_the_worst_direction": {"median_speed_km_per_s": 2.3, "median_lifetime_ps": 3.8, "percent_of_heat_capacity_that_carries_half_the_heat": 0.36}, "frequency_below_which_heat_is_carried_cm-1": {"50%": 66, "90%": 344}, "percent_of_heat_by_frequency_cm-1": {"0 to 50": 38, "50 to 100": 28, "100 to 150": 17, "150 to 200": 4, "200 to 250": 0, "250 to 300": 1, "300 to 350": 3, "350 to 400": 4, "400 to 450": 1, "over 450": 4}, "percent_of_heat_by_branch": {"1": 15, "2": 24, "3": 19, "4": 3, "5": 3, "6": 2, "7 to 42": 35}, "modes_that_carry_the_most_heat": [{"branch": 3, "at": "q = (0, 0, 1/9)", "equivalent_wavevectors": 2, "frequency_cm-1": 37, "speed_km_per_s": 5.6, "lifetime_ps": 28, "percent_of_heat": 3.6}, {"branch": 2, "at": "q = (0, 1/9, 1/9)", "equivalent_wavevectors": 4, "frequency_cm-1": 27, "speed_km_per_s": 2.9, "lifetime_ps": 44, "percent_of_heat": 2.7}, {"branch": 3, "at": "q = (0, 1/9, 0)", "equivalent_wavevectors": 2, "frequency_cm-1": 37, "speed_km_per_s": 5.6, "lifetime_ps": 21, "percent_of_heat": 2.7}, {"branch": 3, "at": "q = (0, 1/9, 1/9)", "equivalent_wavevectors": 4, "frequency_cm-1": 52, "speed_km_per_s": 5.4, "lifetime_ps": 11, "percent_of_heat": 2.3}, {"branch": 2, "at": "q = (1/3, 1/9, 1/9)", "equivalent_wavevectors": 8, "frequency_cm-1": 34, "speed_km_per_s": 2.6, "lifetime_ps": 17, "percent_of_heat": 1.8}, {"branch": 3, "at": "q = (1/3, 1/9, 1/9)", "equivalent_wavevectors": 8, "frequency_cm-1": 55, "speed_km_per_s": 4.4, "lifetime_ps": 5.8, "percent_of_heat": 1.7}, {"branch": 3, "at": "q = (1/3, 0, 1/9)", "equivalent_wavevectors": 4, "frequency_cm-1": 45, "speed_km_per_s": 3.9, "lifetime_ps": 12, "percent_of_heat": 1.6}, {"branch": 1, "at": "q = (1/3, 1/9, 1/9)", "equivalent_wavevectors": 8, "frequency_cm-1": 28, "speed_km_per_s": 2.8, "lifetime_ps": 13, "percent_of_heat": 1.6}], "heat_capacity_weighted_anharmonic_linewidth_percent_of_frequency": 7.4, "cubic_forces_at_classical_thermal_displacements_percent_of_harmonic": 25, "four_phonon_percent_of_heat_carrying_phonons_scattering": 26, "tunnelling_percent_of_conductivity": 12}, "structure": {"cell": {"a": 13.118, "b": 5.709, "c": 5.706}, "sites": [["La", "8d", 0.3454, 0, 0], ["Pt", "4a", 0, 0, 0], ["O", "8e", 0.25, 0.2427, 0.25], ["O", "8f", 0, 0.1941, 0.6941]], "relaxed_in": "r²SCAN", "starting_structure": "a calculated one from the Alexandria database"}, "ground_state": {"method": "r²SCAN", "program": "dft", "energy_above_hull_meV_per_atom": 36, "magnetic_order": "none"}, "notes_on_the_results": {"notes": ["The conductivity would be 47% higher without four-phonon scattering, and 3% lower in the relaxation-time approximation.", "Our own correction for the longest sound waves, which phono3py's mesh samples poorly, gives 8% of the conductivity.", "The grains' walls are taken to scatter every phonon. The conductivity in grains includes 0.45 W/(m K) of tunnelling, which was calculated again with the walls' scattering added to the modes' widths. The values by axis within one grain include tunnelling.", "Tunnelling isn't calculated again for the mean values without four-phonon scattering and with one isotope of each element, but is held at 0.45 W/(m K).", "By the fitted force constants, the lowest optical mode at Γ is 73 cm⁻¹, moving the atoms mostly along c, with 47% of its kinetic energy on Pt, 42% on La and 11% on O; and the lowest mode of the waves that double the cell, at the zone-boundary point q = (1, 0, 0), is 10 cm⁻¹, moving the atoms mostly along c, with 85% of its kinetic energy on La and 15% on O. Under 40 cm⁻¹ the fit can be off by tens of cm⁻¹, and can hide a weak instability. A mode can be low because its atoms are heavy, so these shares needn't show which atom is held most loosely.", "At 600 K its phonons are strongly damped. Heat then also shifts their frequencies, which is left out, and can change the value by a third or more.", "In its harmonic spectrum, by frozen waves, a mode at Γ or on the zone's boundary is too soft, beside the calculation's noise, to be sure of its frequency or that it's real.", "The remaining notes are on the crystal's structure and ground state.", "Learned potentials relaxed some other structures of this formula and put them higher, and DFT didn't calculate them, so one may still be lower.", "In our tests on compounds of Rh, Ir, Pd, Pt or Au with oxygen or a halogen, so narrow a gap in r²SCAN was typically 45 to 65% narrower than HSE06's, which may itself be too wide."]}, "run_times": {"this_property": ["Drawing of randomly displaced supercells: 2 s on 4 vCPUs (AMD EPYC).", "r²SCAN single point, 96 runs: from 8 s (42 atoms, 12 k-points) to 39 s (70 atoms, 18 k-points) on 16 vCPUs, summing to 26 min.", "r²SCAN single point, 8 runs (42 atoms): from 19 s to 35 s (both of those: 9 k-points) on 4 vCPUs (AMD EPYC), summing to 3.9 min.", "r²SCAN DFPT permittivity and Born charges with their ground state (14 atoms, 120 k-points, 8×8×8 k-mesh for the density and further k-points of its own for the field's response): 76 s on 16 vCPUs (AMD EPYC).", "phono3py and FourPhonon, phonon Boltzmann transport with three-phonon scattering and randomly sampled four-phonon processes, after a fit of force constants to given forces (14 atoms, 486 three-phonon q-points): 5.0 min on 16 vCPUs (AMD EPYC).", "Together these used 8.9 vCPU-hours."]}}